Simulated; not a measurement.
{"formula": "FeO(OH)", "space_group": "Cmc2_1", "property": "electric field gradients and quadrupole couplings", "method": {"name": "r²SCAN+U+rVV10 (U = 2.5 eV on Fe)", "program": "dft", "known_error": "In our tests on 74 crystals, none a known magnet or with a U, 83 quadrupole couplings lay typically 10% from the measured ones, but small ones can be far off, and in four salts with nearly degenerate d orbitals Fe's Mössbauer splittings were mostly 1.6 to 3 times too large."}, "notes": ["The gradients are for atoms at rest. Vzz is the tensor's principal value of largest size. A coupling is the size of eQVzz/h, for the isotope's tabulated quadrupole moment Q (Stone, IAEA, INDC(NDS)-0833, 2021). A site's number counts its element's sites in the structure's order.", "The gradients are those of the magnetic state, whose order, uneven filling of the orbitals or slight distortion can give a site a gradient or an asymmetry that the structure's symmetry forbids. Where it makes a site's atoms differ, the largest is given. An NQR line leaves out the hyperfine field of that order, which would split it.", "Our tests had no ²H. Where water or a CH₃, NH₃ or NH₄ group turns, a measured coupling is an average, and can be far smaller.", "The remaining notes are on the crystal's structure and ground state.", "A real form can lie above another if it is made at high pressure or temperature. DFT can also misrank two forms, as r²SCAN puts rutile above anatase, and hcp Co above bcc.", "In our tests on oxides, the gap in r²SCAN with a U missed measured ones by 0.5 eV on average, and was about as often too wide as too narrow.", "r²SCAN+U+rVV10 can choose the wrong magnetic order, or give one to a crystal that really has none."], "caution": "Some of these results are doubtful; see the notes after them.", "values": {"sites": {"Fe": {"Vzz_1e21_V_per_m2": -2.23, "asymmetry": 0.97}, "O1": {"Vzz_1e21_V_per_m2": 2.63, "asymmetry": 0.07, "Vzz_axis": "towards a neighbouring Fe", "isotope": "17O", "quadrupole_coupling_size_MHz": 1.63, "highest_NQR_line_MHz": 0.487}, "O2": {"Vzz_1e21_V_per_m2": 7.56, "asymmetry": 0.37, "Vzz_axis": "towards a neighbouring H", "isotope": "17O", "quadrupole_coupling_size_MHz": 4.68, "highest_NQR_line_MHz": 1.37}, "H": {"Vzz_1e21_V_per_m2": 2.79, "asymmetry": 0.01, "isotope": "2H", "quadrupole_coupling_size_MHz": 0.193, "highest_NQR_line_MHz": 0.145}}}, "structure": {"cell": {"a": 3.063, "b": 12.39, "c": 3.882}, "sites": [["Fe", "4a", 0, 0.1765, 0], ["O", "4a", 0, 0.2093, 0.4994], ["O", "4a", 0, 0.429, 0.5034], ["H", "4a", 0, 0.4821, 0.3098]], "relaxed_in": "r²SCAN+U+rVV10 (U = 2.5 eV on Fe)", "starting_structure": "a measured one from the Crystallography Open Database"}, "ground_state": {"method": "r²SCAN+U+rVV10", "program": "dft", "energy_above_hull_meV_per_atom": 31, "magnetic_order": "antiferromagnetic"}, "notes_on_the_results": {"notes": ["By Löwdin's projections, O1's p orbital along the axis of Vzz holds 1.69 electrons, and the two across it 1.76 each on average; O2's p orbital along the axis of Vzz holds 1.58 electrons, and the two across it 1.80 each on average. These counts move charge from anions to cations, so they compare only between sites with like neighbours, and to about 0.03 electron. In our tests such counts followed large changes of a gradient, but not always those of about 10%.", "Where the asymmetry is near 1, Vzz's sign and axis say little.", "The remaining notes are on the crystal's structure and ground state.", "An atom of Fe has a shortest bond of 1.98 Å, against 1.81 in the starting structure. So it may have ended in a higher spin state than the real crystal's, and then the structure, moments and gap aren't the real one's.", "The crystal lies 31 meV per atom above another structure of this formula, a measured one (COD 2211652) in space group Pnma."]}, "run_times": {"this_property": ["r²SCAN+U+rVV10 single point with electric field gradients (16 atoms, 270 k-points, spin-polarised): 21 s on 16 vCPUs (AMD EPYC).", "r²SCAN+U+rVV10 single point (16 atoms, 270 k-points, spin-polarised): 26 s on 16 vCPUs (AMD EPYC).", "Together these used 13 vCPU-minutes."]}}